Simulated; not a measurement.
{"formula": "KSr2LaTe4", "space_group": "P2/m", "property": "Bader charges", "method": {"name": "r²SCAN+rVV10, with Bader's analysis of the density", "program": "our DFT code", "known_error": "In our tests on over 100 crystals, our DFT code's and VASP's mean charges of an element differed by 0.01 e in the median, and by about 0.3 e at most, in perchlorates, where our DFT code's match a calculation with all the electrons."}, "notes": ["A Bader charge is not an oxidation state: in a salt it's usually smaller, and in an alloy it also counts how the atoms share the space.", "Our own script averages the atoms' charges, and gives any maximum of the density on a bond between two like atoms of a non-metal or metalloid to those atoms.", "The values leave out spin–orbit coupling.", "The remaining notes are on the crystal's structure and ground state.", "The gap in r²SCAN+rVV10 is typically 20 to 30% too narrow, by our tests.", "With spin–orbit coupling a gap in r²SCAN+rVV10 is usually too narrow, so it needn't be nearer the real one than the gap without."], "values": {"mean_charges_e": {"K": 0.77, "Sr": 1.48, "La": 1.78, "Te": -1.38}, "mean_basin_volumes_Å3": {"K": 20.4, "Sr": 20.8, "La": 24.4, "Te": 52.5}}, "structure": {"cell": {"a": 8.097, "b": 4.718, "c": 8.2, "beta": 108.72}, "sites": [["K", "1a", 0, 0, 0], ["Sr", "1e", 0.5, 0.5, 0], ["Sr", "1g", 0.5, 0, 0.5], ["La", "1f", 0, 0.5, 0.5], ["Te", "2m", 0.2447, 0, 0.7392], ["Te", "2n", 0.2529, 0.5, 0.2653]], "relaxed_in": "r²SCAN+rVV10", "starting_structure": "a calculated one from the Alexandria database"}, "ground_state": {"method": "r²SCAN+rVV10", "program": "our DFT code", "energy_above_hull_meV_per_atom": 44, "magnetic_order": "none"}, "run_times": {"this_property": ["Our DFT code, r²SCAN+rVV10 single point with Bader charges (8 atoms, 120 k-points): 34 s on 4 vCPUs (Intel Xeon)."]}}